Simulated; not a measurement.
{"formula": "Ca2MgSi2O7", "space_group": "P-42_1m", "property": "the electronic and static permittivities, Born charges and optical vibrations at Γ", "method": {"name": "the dielectric response, starting from the crystal as relaxed in PBE0", "program": "our DFT code", "run_in": "PBE0", "as_run": ["Our DFT code calculated the response to a field and the vibrations at Γ by perturbation theory in PBE0, for the relaxed crystal. The force constants come from a coarser k-mesh than usual, and are corrected by the change that r²SCAN shows between the two."], "by_quantity": ["birefringence: PBE0, of the electrons alone, at long wavelengths; in size", "refractive index: PBE0, of the electrons alone, at long wavelengths"], "in_general": "Perturbation theory gives the electronic permittivity and, except in most magnets, the Born charges. Where it can't take the ground state's functional, another stands in. Harmonic vibrations give the ions' part. Against measurements, r²SCAN's electronic permittivity was typically 5% off (HSE06's 2%), at worst 31% high or 66% low, and the top frequency 3%. Across 120 crystals, r²SCAN's static permittivity was typically 4% off below 20, and 21% above. Our DFT code gives the electrons' response and force constants. A repeat uses VASP. Our own scripts take slopes where runs give only forces or Berry phases, impose symmetry and sum rules, find the modes, and apply Gonze and Lee's formulas."}, "notes": ["Our DFT code calculated the response to a field and the vibrations at Γ by perturbation theory in PBE0, for the relaxed crystal. The force constants come from a coarser k-mesh than usual, and are corrected by the change that r²SCAN shows between the two."], "caution": "Some of these results are doubtful; see the notes after them.", "values": {"electronic_permittivity": 2.65, "static_permittivity": 11.6, "refractive_index": 1.627, "birefringence": 0.008, "lowest_optical_vibration_at_Γ_in_cm⁻¹": 11, "highest_vibration_at_Γ_without_the_longitudinal_shift_in_cm⁻¹": 1028, "highest_vibration_at_Γ_with_the_longitudinal_shift_in_cm⁻¹": 1104}, "structure": {"cell": {"a": 7.833, "c": 5.002}, "sites": [["Ca", "4e", 0.1689, 0.6689, 0.4956], ["Mg", "2a", 0, 0, 0], ["Si", "4e", 0.3594, 0.8594, 0.0685], ["O", "2c", 0, 0.5, 0.8148], ["O", "4e", 0.3581, 0.8581, 0.749], ["O", "8f", 0.0821, 0.1851, 0.7828]], "relaxed_in": "PBE0", "starting_structure": "a calculated one from the Materials Project"}, "notes_on_the_results": {"notes": ["Electronic permittivity ε∞, with the ions held: 2.64 in the plane of a and b and 2.67 along c, with a mean of 2.65. Well below the gap and above the vibrations, the mean gives a refractive index of 1.627, and the birefringence is 0.008, with the higher index for a field along c.", "Born charges in e, as means over directions: Ca +2.39 (principal values +2.10, +2.38 and +2.70), Mg +1.93 (principal values +1.61, +2.10 and +2.10), Si +2.83, O1 −1.88 (principal values −2.79, −1.54 and −1.31), O2 −1.76 (principal values −2.23, −1.61 and −1.43), O3 −1.75 (principal values −2.03, −1.69 and −1.52).", "Static permittivity, with the ions free and the cell held: 13.7 in the plane of a and b and 7.22 along c, with a mean of 11.6. Of the 8.92 that the ions add to the mean, 4.89 comes from the vibration at 119 cm⁻¹ (kinetic energy 47% Ca and 44% O). The lowest vibration that adds 0.1 or more is at 63 cm⁻¹ (54% O and 32% Ca), and adds 0.61. The polar vibrations' mean frequency, weighted by what each adds and taken over inverse squares, is 127 cm⁻¹.", "Optical vibrations at Γ, without the longitudinal shift, run from 11 to 1028 cm⁻¹, and number 69. The lowest one's kinetic energy is 50% Ca and 46% O, and the highest one's 74% O and 25% Si. With the field that a long polar wave brings, the highest frequency in any direction is 1104 cm⁻¹, and that vibration's kinetic energy is 52% O and 48% Si.", "The lowest frequency is too near zero to tell whether the crystal would distort, since for such a vibration a real one under 20 cm⁻¹ can't be told from an imaginary one."], "on_the_method": {"caveats": ["The lowest frequency is too near zero to tell whether the crystal would distort, since for such a vibration a real one under 20 cm⁻¹ can't be told from an imaginary one."]}}, "run_times": {"this_calculation": ["Our DFT code, PBE0 DFPT Γ-point phonons with their ground state (24 atoms, 16 k-points): 15 min on 16 vCPUs (AMD EPYC).", "Our DFT code, r²SCAN DFPT Γ-point phonons with their ground state, 2 runs (24 atoms): 2.4 min (16 k-points) and 3.5 min (45 k-points) on 16 vCPUs (AMD EPYC).", "Our DFT code, PBE0 single point (24 atoms, 8 k-points): 27 s on 16 vCPUs (AMD EPYC).", "Our DFT code, PBE0 DFPT permittivity and Born charges with their ground state (24 atoms, 8 k-points): 2.1 min on 16 vCPUs (AMD EPYC).", "Together these used 6.3 vCPU-hours."]}}